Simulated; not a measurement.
{"material": "amorphous Zn₆₂Hf₂₈Al₁₀ oxide", "family": "amorphous oxide semiconductors", "design": {"base": "Zn", "second": "Al", "second_percent": 10, "third": "Hf", "third_percent": 28, "fourth": null, "fourth_percent": 0}, "nominal_atomic_percent": {"Al": 4.29, "Hf": 12.02, "O": 57.08, "Zn": 26.61}, "method": "One cell of this glass, which learned potentials quenched from the melt and DFT then relaxed. One cell's values scatter about the glass's. Springs kept the hot anions from pairing. So fast a quench leaves more disorder than a real glass has, and the composition may really crystallise or unmix. VASP then calculated the cells in r²SCAN+rVV10 at one k-point, without spin. A cell counts as relaxed if no force is over 0.15 eV/Å. A learned potential proposes how the ions follow a strain or a field, and directions in which it slides are pinned. That can leave one cell's modulus a fifth too high. The moduli are Voigt's averages, an upper bound. Neighbours are counted within 1.32 times the cation's usual distance to its three nearest anions, and their means are over the cations. The mean bond length averages each kind of bond's median. The formation energy is from the elements' crystals and molecules, whose runs had their own cutoff and k-meshes, with no correction. The electrons' responses are plain r²SCAN's. The spectrum is of independent electrons on a finer mesh, with the empty bands raised by HSE06's shift. Tauc's line is fitted where α is 30,000 to 200,000 per cm, and no gap is given where it ends well below the cells' lowest transitions. The index is at 633 nm, from ε∞ in a finite field, with that spectrum's dispersion.", "check_against_measurements": {"summary": "Against measurements on dense films and bulk glasses of oxides and oxynitrides, this method's mean error, and its root-mean-square error in a change, were: density 1% low and 5% (45 cases); Young's modulus 18% low and 21% (29 cases); index 1% high and 3% (34 cases); dielectric constant κ 3% low and 37% (76 cases); Tauc gap 13% low and 23% (31 cases, and 1 with no value). Over amorphous materials of all sorts, they were 1% high and 2% for 50 bond lengths, and 1% high and 13% for 53 coordination numbers. No formation energy or thermal conductivity was compared.", "properties": {"density": {"bar": "met", "least_change_taken_as_resolved": "12%"}, "Young's modulus": {"bar": "missed, with an error in a change of 21% (23% among films), against a bar of 11% and 64% for predicting no change", "least_change_taken_as_resolved": "26%"}, "refractive index": {"bar": "missed, with an error in a change of 4.1% among films, against a bar of 3.5% and 19% for predicting no change", "least_change_taken_as_resolved": "7%"}, "dielectric constant κ": {"bar": "missed, with an error in a change of 37% (45% among films), against a bar of 15% and 90% for predicting no change", "least_change_taken_as_resolved": "57%"}, "mean bond length": {"bar": "missed, with an error in a change of 2.7% among films, against a bar of 2% and 22% for predicting no change", "least_change_taken_as_resolved": "4%"}, "mean coordination number": {"bar": "missed, with an error in a change of 13% (15% among films), against a bar of 10% and 69% for predicting no change", "least_change_taken_as_resolved": "17%"}}}, "atoms_in_the_cell": {"Al": 4, "Hf": 12, "O": 57, "Zn": 27}, "density_g_per_cm3": 6.888, "youngs_modulus_gpa": 134.65, "mean_coordination": 4.907, "mean_bond_length_angstrom": 2.017, "formation_energy_ev_per_atom": -2.491, "static_dielectric_constant": 14.477, "refractive_index": 2.0, "bulk_modulus_gpa": 119.801, "shear_modulus_gpa": 51.288, "electronic_dielectric_constant": 3.877, "hse06_gap_between_levels_at_gamma_ev": 3.833, "failures": [], "structure_from_the_learned_potential": {"cubic_cell_side_angstrom": 10.582, "positions_angstrom": {"Al": [[8.407, 1.423, 2.437], [1.762, 4.744, 9.5], [8.962, 10.37, 5.079], [2.355, 2.639, 3.707]], "Hf": [[0.912, 9.614, 7.553], [0.293, 2.397, 0.706], [7.867, 2.601, 5.211], [4.188, 9.124, 8.093], [7.275, 10.568, 7.894], [4.283, 1.007, 5.918], [7.696, 2.127, 10.262], [5.493, 6.796, 2.604], [3.015, 7.117, 5.608], [8.872, 7.612, 2.304], [2.767, 4.715, 1.612], [0.167, 4.951, 4.453]], "O": [[7.7, 8.592, 8.407], [1.615, 2.727, 2.16], [1.542, 6.409, 9.141], [1.643, 1.423, 10.196], [10.037, 0.636, 1.507], [9.282, 5.925, 8.913], [1.258, 3.788, 8.13], [3.822, 3.517, 3.228], [0.583, 1.163, 7.587], [1.497, 5.318, 3.106], [6.037, 4.725, 8.502], [6.33, 3.296, 0.675], [5.436, 10.452, 7.016], [2.357, 8.178, 7.225], [4.731, 5.412, 1.373], [7.706, 9.313, 5.791], [1.238, 5.77, 5.983], [2.894, 0.021, 7.232], [0.147, 7.964, 1.554], [3.976, 5.27, 6.045], [0.094, 9.114, 9.371], [3.601, 2.584, 7.196], [6.6, 1.899, 8.617], [4.975, 10.365, 4.413], [4.952, 7.313, 8.972], [8.768, 3.63, 6.78], [7.236, 6.178, 6.456], [4.058, 7.187, 3.796], [4.337, 0.798, 1.534], [1.743, 8.104, 4.429], [8.44, 5.78, 1.519], [9.079, 1.265, 4.075], [5.661, 9.954, 9.428], [6.967, 2.328, 3.265], [4.783, 7.971, 6.341], [10.201, 7.977, 6.933], [9.432, 3.098, 9.723], [1.246, 3.19, 5.008], [7.087, 7.731, 3.449], [5.409, 8.254, 1.146], [9.595, 6.621, 4.137], [2.545, 6.708, 1.062], [5.788, 2.642, 5.704], [8.908, 4.096, 4.191], [0.07, 10.157, 5.71], [7.379, 0.683, 1.158], [3.255, 4.174, 10.227], [8.259, 8.421, 0.511], [2.203, 9.704, 2.097], [9.412, 9.283, 3.602], [8.27, 1.009, 6.393], [8.605, 0.52, 9.315], [2.691, 1.136, 4.536], [8.957, 2.87, 1.533], [2.936, 9.151, 9.803], [6.315, 5.129, 3.622], [0.816, 4.438, 0.407]], "Zn": [[1.941, 7.647, 2.608], [2.782, 0.096, 0.449], [1.287, 7.871, 10.418], [7.592, 4.158, 2.322], [9.491, 5.031, 0.074], [5.355, 2.327, 2.154], [3.623, 10.329, 3.142], [5.411, 6.246, 7.327], [6.017, 8.843, 4.969], [3.927, 7.51, 0.021], [4.981, 4.232, 4.694], [2.423, 4.12, 6.581], [2.244, 1.879, 8.434], [10.035, 2.714, 7.894], [0.366, 6.327, 7.666], [7.924, 4.948, 7.88], [5.732, 10.253, 0.794], [9.356, 10.027, 0.106], [8.255, 7.749, 6.755], [7.789, 5.88, 4.65], [10.526, 8.164, 4.977], [6.535, 8.189, 9.969], [5.215, 4.54, 10.251], [0.368, 9.856, 2.549], [0.943, 1.316, 5.653], [9.195, 7.78, 9.381], [5.426, 3.093, 7.697]]}}, "structure_relaxed_by_dft": {"cubic_cell_side_angstrom": 10.591, "positions_angstrom": {"Al": [[8.423, 1.423, 2.438], [1.761, 4.742, 9.51], [8.977, 10.385, 5.087], [2.354, 2.643, 3.704]], "Hf": [[0.918, 9.622, 7.577], [0.29, 2.396, 0.707], [7.872, 2.604, 5.21], [4.195, 9.14, 8.098], [7.275, 10.581, 7.897], [4.29, 1.003, 5.916], [7.704, 2.131, 10.265], [5.492, 6.797, 2.601], [3.014, 7.129, 5.613], [8.875, 7.631, 2.307], [2.767, 4.713, 1.613], [0.165, 4.947, 4.462]], "O": [[7.686, 8.599, 8.41], [1.615, 2.732, 2.157], [1.551, 6.41, 9.155], [1.639, 1.421, 10.202], [10.05, 0.642, 1.524], [9.291, 5.935, 8.924], [1.259, 3.794, 8.133], [3.821, 3.523, 3.224], [0.594, 1.159, 7.595], [1.488, 5.313, 3.109], [6.055, 4.735, 8.512], [6.334, 3.288, 0.673], [5.442, 10.459, 7.017], [2.356, 8.19, 7.23], [4.734, 5.407, 1.38], [7.721, 9.334, 5.806], [1.236, 5.782, 5.985], [2.901, 0.021, 7.223], [0.149, 7.964, 1.57], [3.972, 5.278, 6.054], [0.088, 9.126, 9.393], [3.61, 2.583, 7.201], [6.597, 1.896, 8.62], [4.98, 10.36, 4.423], [4.95, 7.322, 8.979], [8.794, 3.641, 6.767], [7.246, 6.179, 6.452], [4.05, 7.168, 3.795], [4.338, 0.803, 1.544], [1.751, 8.13, 4.437], [8.447, 5.788, 1.532], [9.082, 1.27, 4.082], [5.657, 9.973, 9.438], [6.977, 2.329, 3.264], [4.783, 7.982, 6.343], [10.21, 7.992, 6.958], [9.442, 3.104, 9.726], [1.243, 3.188, 5.011], [7.088, 7.74, 3.451], [5.408, 8.255, 1.144], [9.612, 6.625, 4.139], [2.548, 6.703, 1.067], [5.789, 2.638, 5.703], [8.915, 4.091, 4.184], [0.065, 10.16, 5.734], [7.399, 0.675, 1.157], [3.251, 4.166, 10.238], [8.265, 8.428, 0.511], [2.209, 9.703, 2.098], [9.414, 9.296, 3.605], [8.28, 1.02, 6.401], [8.61, 0.525, 9.317], [2.701, 1.141, 4.533], [8.965, 2.866, 1.523], [2.924, 9.165, 9.792], [6.319, 5.137, 3.621], [0.814, 4.437, 0.408]], "Zn": [[1.946, 7.644, 2.617], [2.786, 0.098, 0.448], [1.275, 7.873, 10.436], [7.604, 4.158, 2.332], [9.501, 5.04, 0.077], [5.352, 2.338, 2.16], [3.626, 10.336, 3.145], [5.418, 6.256, 7.335], [6.044, 8.839, 4.965], [3.907, 7.525, 0.011], [4.98, 4.244, 4.698], [2.432, 4.123, 6.592], [2.259, 1.877, 8.441], [10.049, 2.706, 7.895], [0.369, 6.334, 7.677], [7.941, 4.951, 7.886], [5.741, 10.26, 0.813], [9.356, 10.052, 0.115], [8.263, 7.754, 6.755], [7.801, 5.886, 4.645], [10.537, 8.168, 4.993], [6.53, 8.195, 9.98], [5.22, 4.543, 10.257], [0.379, 9.861, 2.559], [0.958, 1.306, 5.657], [9.193, 7.796, 9.38], [5.431, 3.105, 7.701]]}}, "run_times": ["melt and quench on the learned potential PET-MAD-S 1.6 (with VASP's single points, to correct its pressure), 6 runs (98 to 100 atoms): 2,955 to 4,076 s each on 16 vCPUs (AMD EPYC, Intel Xeon).", "r²SCAN+rVV10 relaxation in VASP, 6 runs (98 to 100 atoms): 549 to 4,928 s each on 16 vCPUs (AMD EPYC, Intel Xeon).", "r²SCAN response to a field in VASP, 4 runs (98 to 100 atoms): 1,036 to 2,517 s each on 16 vCPUs (AMD EPYC, Intel Xeon).", "r²SCAN+rVV10 force constants in VASP, 4 runs (98 to 100 atoms): 996 to 1,761 s each on 16 vCPUs (AMD EPYC).", "r²SCAN+rVV10 elastic constants in VASP, 6 runs (98 to 100 atoms): 1,980 to 3,574 s each on 16 vCPUs (AMD EPYC, Intel Xeon).", "HSE06 levels in VASP, 4 runs (98 to 100 atoms): 208 to 374 s each on 16 vCPUs (AMD EPYC, Intel Xeon).", "r²SCAN optical spectrum in VASP, 4 runs (98 to 100 atoms): 1,420 to 2,679 s each on 16 vCPUs (AMD EPYC)."]}